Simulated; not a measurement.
{"material": "amorphous SiO₂/largely crystalline HfO₂ with an oxide layer of 50% Sc and 50% Ta, at 10.9×10¹⁴ cations/cm²", "family": "thinner and thicker dipole layers between amorphous silica and largely crystalline hafnia", "design": {"dopant": "Ta", "codopant": "Sc", "share": 50, "cations": 12}, "added_cations_1e14_per_cm2": {"Sc": 5.44, "Ta": 5.44}, "method": "Learned potentials made this structure. NEP89 quenched the two films, and PET-MAD relaxed them, and then, with every mass set to 25 u, melted the middle of the stack at 5000 K, held it at 3200 K for 4.5 ps, cooled it to 1400 K in 9 ps and then to 100 K, and relaxed it. r²SCAN at 500 eV (PAW, Γ point, dipole correction) then relaxed it for up to 12 steps, towards 0.12 eV/Å. Atoms tagged 0 stayed where the potentials put them, and those tagged 2 moved as one body. The undoped stacks' and crystalline oxides' values were calculated beforehand in the DFT code, with the same PAW files. A threshold shift is the vacuum step of a blank, which is the same stack with a layer of HfO₂, less this stack's. The blank's layer has as many cations as this one. What HSE06 adds to the blank is taken from a blank with eight. No cell was tested for whether bonds still join the silica to the hafnia.", "check_against_measurements": "At this dose the method failed its check. With La, Al and Y, mean shifts from the blank were 0.37 V off, where predicting no shift gives 0.29, though the three came out in the measured order. From the stack with no layer, which wasn't the check's zero, they were 0.20 V off. The measured values were interpolated or scaled from other doses, and the other elements and quantities are unchecked at this one. Measured with Sc alone, in other stacks: −0.05 V for a whole film of its oxide, with fixed charge taken out (Adachi et al., ECS Transactions 11(4), 157, 2007). Measured with Ta alone, in other stacks: about +0.1 V from a cap of unknown dose (Sato et al., VLSI Symposium 2008).", "limits": "There is no silicon channel, gate metal or fixed charge, and the layer was put at the interface by hand. The potentials have no explicit long-range electrostatics. PET-MAD's energies favour large dipoles more than r²SCAN's do, so it probably exaggerates differences between layers. The slab's free faces can set its gap. The melt's height is fixed by an assumed volume for each oxide, which the added thickness mostly repeats.", "note": "This is one small glass. Its step scatters from glass to glass by 0.6 to 1.2 V, depending on the layer, so only the mean of many is a prediction. A state's shares are as the DFT code divides it among the atoms, and another division would give other shares.", "zero_of_the_shifts": "The blank only adds HfO₂ to HfO₂, which should shift nothing, yet its vacuum step lies 0.41 ± 0.05 V from that of the stack with no layer, for an unknown cause. So the zero of these shifts is unsure by about that much, and those from the blank were mostly more negative than the measured ones. This layer's mean shift is negative from the blank and positive from the stack with no layer, so the calculation doesn't show which way it moves a threshold.", "threshold_shift_of_all_cells_V": {"mean": -0.111, "standard_error": 0.075, "cells": 128, "mean_from_the_stack_with_no_layer": 0.299}, "r2SCAN": {"vacuum_step_hafnia_less_silica_eV": -1.197, "slab_gap_eV": 3.958, "highest_filled_state_shares": {"O": 0.95, "Si": 0.0, "Hf": 0.03, "Ta": 0.01, "Sc": 0.01}, "lowest_empty_state_shares": {"O": 0.3, "Si": 0.01, "Hf": 0.04, "Ta": 0.32, "Sc": 0.33}, "threshold_shift_V": -0.261, "largest_force_left_eV_per_angstrom": 0.075, "dopants": {"Sc": {"effective_coordination_number": 4.36, "oxygen_bond_angstrom": 2.046, "share_of_its_oxygens_on_Si": 0.4, "share_of_its_oxygens_on_Hf": 0.44}, "Ta": {"effective_coordination_number": 4.7, "oxygen_bond_angstrom": 1.925, "share_of_its_oxygens_on_Si": 0.23, "share_of_its_oxygens_on_Hf": 0.61}}, "Si_O_Si_bridges": 40, "oxygens_on_one_Si": 16, "O_O_bonds": 0}, "structure_from_the_learned_potentials": {"cell_angstrom": [10.5, 10.5, 30.0], "elements": "O O O O O O O O O Si O O Si Si O Si Si Si O O O O O O O Si O O O O O Si O O O O O O O O O O Si Si Si O Si O O O Si O O O Si Si O O Si Si Si O Si O Si Si O O Si O Si Si O Hf O O O O O O O Hf Hf O O O Hf Hf O Hf O O O Hf Hf O Hf O O O Hf O O O O O O Hf O O O O Hf O O Hf O Hf Hf O O O O Hf O Hf O O O O O Hf O Hf Hf O Hf Hf O Hf O Hf O O O O O Ta O Ta Sc O O O O Sc O Ta O O Ta Sc O Sc O Sc Ta O O O O O O Sc O Ta O O O O", "tags": "100100010010101110101101110110001101111000110010000000101110111110110000222121121221112121122211111112121211212221111122122112111222221221222122111111111111111111111111111111111111", "positions_angstrom": [[2.764, 2.641, 9.916], [7.977, 2.748, 6.637], [0.426, 9.484, 7.22], [1.752, 8.286, 10.124], [2.584, 2.646, 5.51], [4.185, 0.449, 5.971], [9.515, 9.741, 5.033], [1.648, 5.648, 9.656], [2.039, 4.202, 7.536], [7.746, 1.691, 7.833], [0.266, 9.459, 11.971], [6.371, 1.012, 7.376], [2.74, 1.187, 9.232], [0.568, 9.525, 5.593], [2.496, 4.131, 13.026], [5.326, 5.089, 9.416], [1.652, 6.821, 10.75], [9.56, 9.828, 8.007], [4.236, 0.527, 9.443], [1.297, 8.131, 5.096], [8.531, 6.118, 9.955], [2.885, 7.685, 14.148], [8.597, 4.931, 5.396], [6.772, 9.947, 9.964], [7.34, 2.191, 9.344], [6.393, 6.458, 16.594], [0.085, 3.268, 6.008], [8.651, 6.244, 12.772], [5.546, 6.25, 10.489], [8.351, 9.051, 7.252], [9.152, 0.88, 7.837], [5.559, 10.349, 6.629], [0.365, 1.742, 12.871], [8.246, 8.299, 11.461], [2.138, 6.81, 7.271], [1.68, 0.319, 10.096], [9.411, 9.469, 9.563], [5.514, 1.672, 11.557], [0.184, 6.703, 11.426], [9.245, 4.48, 7.98], [2.243, 1.184, 7.662], [7.773, 6.522, 7.347], [9.069, 6.854, 11.306], [4.621, 7.304, 11.329], [9.147, 3.828, 6.471], [1.614, 5.299, 5.213], [2.777, 9.295, 13.865], [8.038, 7.598, 5.01], [1.598, 0.23, 5.26], [6.657, 4.666, 8.607], [1.607, 3.85, 6.018], [4.051, 5.562, 8.53], [10.165, 6.702, 6.376], [6.602, 9.758, 5.489], [6.547, 2.616, 10.699], [1.216, 6.734, 5.936], [4.885, 6.621, 17.022], [5.35, 7.476, 12.712], [5.226, 9.729, 9.432], [2.69, 1.112, 6.093], [9.617, 5.503, 13.914], [9.127, 5.971, 15.386], [8.252, 9.798, 10.683], [4.557, 8.58, 10.339], [1.602, 9.584, 11.12], [8.066, 5.465, 8.527], [5.281, 3.729, 10.365], [8.62, 0.586, 11.584], [8.619, 6.443, 5.974], [5.19, 9.317, 7.861], [2.451, 5.576, 8.284], [8.099, 9.102, 5.64], [5.386, 3.914, 23.173], [3.917, 7.414, 24.56], [2.621, 2.167, 24.935], [1.167, 5.443, 21.314], [5.063, 9.164, 24.985], [3.484, 9.001, 21.058], [6.906, 3.909, 19.145], [7.916, 3.915, 22.983], [6.622, 0.884, 19.253], [6.503, 5.664, 23.463], [1.252, 2.167, 23.46], [1.625, 2.134, 21.232], [9.718, 9.908, 17.314], [4.128, 10.042, 14.377], [1.254, 9.166, 23.458], [0.465, 5.732, 16.433], [10.315, 2.164, 24.987], [2.762, 0.29, 20.71], [6.773, 9.15, 21.373], [2.622, 9.168, 24.932], [2.62, 5.67, 24.934], [3.917, 0.414, 24.563], [5.326, 2.49, 19.127], [4.458, 3.419, 20.621], [2.651, 4.052, 20.821], [6.561, 2.257, 17.071], [2.529, 5.719, 16.005], [9.672, 4.955, 17.822], [7.904, 0.47, 17.675], [2.667, 7.416, 22.975], [9.185, 2.08, 18.014], [5.062, 5.663, 24.985], [9.421, 3.926, 13.63], [7.871, 5.667, 24.939], [1.047, 10.393, 19.727], [8.65, 8.248, 16.161], [0.136, 3.916, 23.173], [6.876, 2.172, 21.349], [0.138, 7.416, 23.172], [10.315, 9.166, 24.985], [9.168, 7.415, 24.565], [1.61, 3.576, 19.081], [9.32, 0.956, 20.636], [7.39, 7.683, 19.765], [8.585, 6.079, 20.25], [5.214, 3.388, 15.854], [3.916, 3.913, 24.563], [7.917, 0.415, 22.981], [8.104, 9.514, 19.299], [7.873, 2.167, 24.94], [7.918, 7.414, 22.981], [7.751, 4.287, 20.877], [9.627, 3.698, 20.266], [6.504, 2.166, 23.465], [3.918, 1.066, 19.422], [8.678, 1.214, 14.248], [3.454, 5.945, 20.131], [2.666, 0.416, 22.977], [5.389, 0.416, 23.173], [9.169, 0.414, 24.564], [0.138, 0.415, 23.169], [1.252, 5.667, 23.459], [4.475, 7.273, 21.131], [5.063, 2.164, 24.99], [6.505, 9.165, 23.463], [0.142, 1.995, 19.479], [5.391, 7.414, 23.172], [9.167, 3.915, 24.567], [7.872, 9.168, 24.938], [0.014, 5.607, 19.636], [2.664, 3.916, 22.979], [10.314, 5.666, 24.988], [1.469, 5.96, 18.232], [2.822, 9.485, 12.22], [10.449, 7.734, 19.553], [0.605, 8.959, 18.351], [1.372, 1.432, 17.74], [7.606, 0.374, 20.854], [8.074, 3.75, 17.538], [4.515, 4.905, 14.547], [0.065, 7.697, 16.784], [0.948, 3.603, 16.011], [6.318, 5.814, 21.382], [3.63, 3.061, 11.57], [3.354, 1.63, 12.889], [5.167, 0.765, 13.346], [6.666, 4.829, 16.384], [5.81, 2.106, 14.419], [2.884, 5.773, 14.195], [10.195, 10.178, 13.669], [7.654, 3.172, 11.71], [3.312, 6.797, 18.128], [8.968, 8.714, 14.279], [7.051, 8.155, 13.451], [9.027, 2.22, 12.814], [1.492, 10.046, 14.494], [2.382, 8.569, 18.021], [0.73, 5.814, 14.144], [6.863, 7.311, 15.286], [4.149, 3.451, 17.702], [5.448, 7.686, 19.503], [1.912, 2.45, 14.016], [7.497, 7.088, 17.715], [2.217, 2.924, 17.202], [3.267, 2.431, 15.619], [7.306, 9.733, 16.362], [6.496, 10.023, 13.056], [3.082, 6.605, 11.601]]}, "structure_after_r2SCAN": {"cell_angstrom": [10.5, 10.5, 30.0], "elements": "O O O O O O O O O Si O O Si Si O Si Si Si O O O O O O O Si O O O O O Si O O O O O O O O O O Si Si Si O Si O O O Si O O O Si Si O O Si Si Si O Si O Si Si O O Si O Si Si O Hf O O O O O O O Hf Hf O O O Hf Hf O Hf O O O Hf Hf O Hf O O O Hf O O O O O O Hf O O O O Hf O O Hf O Hf Hf O O O O Hf O Hf O O O O O Hf O Hf Hf O Hf Hf O Hf O Hf O O O O O Ta O Ta Sc O O O O Sc O Ta O O Ta Sc O Sc O Sc Ta O O O O O O Sc O Ta O O O O", "tags": "100100010010101110101101110110001101111000110010000000101110111110110000222121121221112121122211111112121211212221111122122112111222221221222122111111111111111111111111111111111111", "positions_angstrom": [[2.72, 2.622, 9.926], [7.977, 2.748, 6.637], [0.426, 9.484, 7.22], [1.664, 8.289, 10.105], [2.584, 2.646, 5.51], [4.185, 0.449, 5.971], [9.515, 9.741, 5.033], [1.588, 5.652, 9.618], [2.039, 4.202, 7.536], [7.746, 1.691, 7.833], [0.169, 9.426, 11.96], [6.371, 1.012, 7.376], [2.69, 1.168, 9.245], [0.568, 9.525, 5.593], [2.322, 4.11, 13.006], [5.32, 5.072, 9.414], [1.584, 6.819, 10.719], [9.56, 9.828, 8.007], [4.171, 0.486, 9.451], [1.297, 8.131, 5.096], [8.509, 6.121, 9.944], [2.742, 7.638, 14.107], [8.597, 4.931, 5.396], [6.711, 9.92, 9.958], [7.308, 2.175, 9.342], [6.124, 6.372, 16.52], [0.085, 3.268, 6.008], [8.552, 6.201, 12.732], [5.514, 6.209, 10.514], [8.351, 9.051, 7.252], [9.152, 0.88, 7.837], [5.559, 10.349, 6.629], [0.241, 1.64, 12.849], [8.177, 8.278, 11.45], [2.138, 6.81, 7.271], [1.598, 0.317, 10.089], [9.367, 9.452, 9.555], [5.418, 1.664, 11.542], [0.131, 6.686, 11.424], [9.245, 4.48, 7.98], [2.243, 1.184, 7.662], [7.773, 6.522, 7.347], [9.017, 6.845, 11.307], [4.548, 7.264, 11.309], [9.147, 3.828, 6.471], [1.614, 5.299, 5.213], [2.656, 9.252, 13.853], [8.038, 7.598, 5.01], [1.598, 0.23, 5.26], [6.657, 4.666, 8.607], [1.607, 3.85, 6.018], [4.051, 5.562, 8.53], [10.165, 6.702, 6.376], [6.602, 9.758, 5.489], [6.472, 2.582, 10.684], [1.216, 6.734, 5.936], [4.611, 6.57, 16.905], [5.227, 7.453, 12.71], [5.17, 9.701, 9.433], [2.69, 1.112, 6.093], [9.461, 5.434, 13.889], [8.917, 5.855, 15.348], [8.189, 9.761, 10.661], [4.494, 8.533, 10.309], [1.506, 9.578, 11.113], [8.066, 5.465, 8.527], [5.228, 3.695, 10.316], [8.527, 0.548, 11.562], [8.619, 6.443, 5.974], [5.19, 9.317, 7.861], [2.451, 5.576, 8.284], [8.099, 9.102, 5.64], [4.97, 3.768, 23.127], [3.501, 7.268, 24.514], [2.205, 2.021, 24.89], [0.771, 5.295, 21.276], [4.647, 9.018, 24.94], [3.136, 8.905, 21.025], [6.547, 3.789, 19.126], [7.5, 3.77, 22.937], [6.21, 0.718, 19.206], [6.087, 5.518, 23.418], [0.836, 2.021, 23.415], [1.22, 1.998, 21.2], [9.375, 9.765, 17.363], [3.997, 10.011, 14.375], [0.838, 9.02, 23.412], [0.224, 5.615, 16.435], [9.899, 2.018, 24.941], [2.397, 0.185, 20.675], [6.322, 8.991, 21.325], [2.206, 9.023, 24.887], [2.204, 5.524, 24.888], [3.501, 0.268, 24.517], [4.972, 2.368, 19.136], [4.07, 3.28, 20.61], [2.262, 3.915, 20.786], [6.245, 2.148, 17.066], [2.293, 5.692, 16.026], [9.362, 4.853, 17.776], [7.548, 0.344, 17.657], [2.251, 7.27, 22.93], [8.838, 1.945, 17.964], [4.646, 5.517, 24.94], [9.336, 3.859, 13.587], [7.455, 5.521, 24.894], [0.696, 10.277, 19.704], [8.406, 8.168, 16.163], [-0.28, 3.771, 23.128], [6.446, 2.01, 21.289], [-0.278, 7.27, 23.127], [9.899, 9.02, 24.94], [8.752, 7.27, 24.52], [1.261, 3.409, 19.03], [8.91, 0.813, 20.562], [6.967, 7.524, 19.721], [8.224, 5.958, 20.207], [4.94, 3.287, 15.861], [3.5, 3.767, 24.518], [7.501, 0.27, 22.935], [7.687, 9.352, 19.283], [7.457, 2.022, 24.895], [7.502, 7.269, 22.936], [7.402, 4.177, 20.837], [9.249, 3.565, 20.2], [6.088, 2.02, 23.42], [3.492, 0.986, 19.338], [8.544, 1.156, 14.231], [3.08, 5.806, 20.151], [2.25, 0.27, 22.931], [4.973, 0.27, 23.128], [8.753, 0.268, 24.518], [-0.278, 0.27, 23.124], [0.836, 5.521, 23.414], [4.091, 7.163, 21.101], [4.647, 2.019, 24.944], [6.089, 9.019, 23.417], [-0.22, 1.841, 19.425], [4.975, 7.269, 23.127], [8.751, 3.769, 24.521], [7.456, 9.022, 24.893], [-0.341, 5.501, 19.591], [2.248, 3.77, 22.933], [9.898, 5.52, 24.942], [1.172, 5.841, 18.24], [2.726, 9.482, 12.211], [10.13, 7.619, 19.534], [0.33, 8.81, 18.332], [1.004, 1.259, 17.664], [7.198, 0.215, 20.802], [7.765, 3.638, 17.538], [4.285, 4.816, 14.559], [-0.175, 7.603, 16.754], [0.731, 3.524, 16.025], [5.946, 5.702, 21.328], [3.559, 3.09, 11.576], [3.232, 1.627, 12.842], [5.021, 0.728, 13.318], [6.394, 4.736, 16.37], [5.636, 2.064, 14.408], [2.679, 5.732, 14.222], [10.061, 10.107, 13.675], [7.558, 3.15, 11.709], [3.072, 6.66, 18.108], [8.802, 8.658, 14.296], [6.916, 8.148, 13.437], [8.912, 2.149, 12.794], [1.357, 9.971, 14.487], [2.12, 8.432, 18.063], [0.558, 5.782, 14.136], [6.669, 7.209, 15.231], [3.843, 3.369, 17.694], [5.019, 7.496, 19.416], [1.76, 2.409, 13.96], [7.188, 6.996, 17.68], [1.937, 2.729, 17.198], [3.024, 2.293, 15.606], [7.028, 9.649, 16.28], [6.359, 10.002, 12.996], [3.014, 6.58, 11.54]]}, "run_times": ["melt and quench of 2 cells with the learned potential PET-MAD, 64 runs (180 atoms): 2,666 to 7,675 s each on 4 vCPUs (AMD EPYC, Intel Xeon).", "r²SCAN relaxation, 128 runs (180 atoms): 144 to 955 s each on 16 vCPUs (AMD EPYC, Intel Xeon).", "HSE06 single point, 4 runs (180 atoms): 532 to 933 s each on 16 vCPUs (AMD EPYC)."]}